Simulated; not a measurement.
{"formula": "Ca(BH4)2", "space_group": "Fddd", "property": "band gap", "method": {"name": "HSE06, without phonons or spin–orbit coupling, but for the values that name the coupling", "program": "dft"}, "values": {"band_gap_eV": 6.29, "gap_type": "direct", "valence_top_at": "Γ", "conduction_bottom_at": "Γ", "least_direct_gap_eV": 6.29, "band_gap_with_spin_orbit_eV": 6.29}, "structure": {"origin_choice": 2, "cell": {"a": 7.351, "b": 8.746, "c": 12.969}, "sites": [["Ca", "8a", 0.125, 0.125, 0.125], ["B", "16g", 0.125, 0.125, 0.3487], ["H", "32h", 0.0119, 0.3719, 0.205], ["H", "32h", 0.1108, 0.0126, 0.4031]], "relaxed_in": "r²SCAN", "starting_structure": "a calculated one from the Materials Project"}, "ground_state": {"method": "r²SCAN", "program": "dft", "energy_above_hull_meV_per_atom": 0, "band_gap_eV": 5.38, "magnetic_order": "none"}, "notes_on_the_results": {"notes": ["Spin–orbit coupling doesn't change the gap in r²SCAN on this structure, and so is taken not to change HSE06's.", "The remaining notes are on the crystal's structure and ground state.", "The crystal's relaxation began in space group Fdd2 with 22 atoms in the primitive cell, and ended within 0.03 Å of the higher symmetry of space group Fddd."], "on_the_method": {"known_error": "In our tests on 19 crystals other than halides to which it gave over 6 eV, HSE06 missed the measured gap, mostly an edge of absorption, by 0.65 eV on average, and was usually too narrow."}}, "run_times": {"this_property": ["HSE06 single point with band energies (22 atoms, 32 k-points, bands at 1 k-point): 17 s on 16 vCPUs (AMD EPYC).", "r²SCAN+SOC single point with band energies (22 atoms, 45 k-points, with a search for the band edges over many further k-points): 12 s on 16 vCPUs (AMD EPYC).", "Together these used 7.7 vCPU-minutes.", "Of these, the runs added for a study of the band edges with spin–orbit coupling (methods run: r²SCAN+SOC) used 3.2 vCPU-minutes.", "A calculation may also rest on runs that weren't added for it."]}}